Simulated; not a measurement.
{"formula": "TaWS4", "space_group": "Amm2", "property": "Bader charges", "method": {"name": "r²SCAN+rVV10, with Bader's analysis of the density", "program": "our DFT code", "known_error": "In our tests on over 100 crystals, our DFT code's and VASP's mean charges of an element differed by 0.01 e in the median, and by about 0.3 e at most, in perchlorates, where our DFT code's match a calculation with all the electrons."}, "notes": ["Sites are numbered by element in the order of the structure's list, and are given only where an element's atoms differ by 0.05 e or more.", "A Bader charge is not an oxidation state: in a salt it's usually smaller, and in an alloy it also counts how the atoms share the space.", "Our own script averages the atoms' charges, and gives any maximum of the density on a bond between two like atoms of a non-metal or metalloid to those atoms.", "Electrons between the atoms, as in an electride, count as an atom's unless the density has a maximum there.", "The values leave out spin–orbit coupling."], "caution": "The crystal's structure or ground state is in some doubt; see the notes after the results.", "structure": {"cell": {"a": 3.26, "b": 12.371, "c": 5.635}, "sites": [["Ta", "2a", 0, 0, 0], ["W", "2b", 0.5, 0, 0.4917], ["S", "4d", 0, 0.1237, 0.6574], ["S", "4e", 0.5, 0.1263, 0.1651]], "relaxed_in": "r²SCAN+rVV10", "starting_structure": "a calculated one from the Open Quantum Materials Database"}, "values": {"mean_charges_e": {"Ta": 1.87, "W": 1.45, "S": -0.83}, "charges_of_unlike_sites_e": {"S1": -0.8, "S2": -0.86}, "mean_basin_volumes_Å3": {"Ta": 12.1, "W": 13.3, "S": 22.1}}, "ground_state": {"method": "r²SCAN+rVV10", "program": "our DFT code", "energy_above_hull_meV_per_atom": 16, "magnetic_order": "none"}, "repeats": [{"of": "Bader's analysis", "report": ["The program critic2 divided VASP's r²SCAN+rVV10 density of our DFT code's structure among the atoms by Bader's method.", "Bader charges, in e, as each element's mean: Ta +1.82, W +1.41 and S −0.81.", "Where an element's atoms differ, their charges by site are: S1 −0.78 and S2 −0.83."]}], "notes_on_the_results": {"notes": ["The remaining notes are on the crystal's structure and ground state.", "The crystal's relaxation moved far from the starting structure."]}, "run_times": {"this_property": ["Our DFT code, r²SCAN+rVV10 single point with Bader charges (6 atoms, 792 k-points): 48 s on 4 vCPUs (Intel Xeon)."]}}